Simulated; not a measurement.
{"material": "Sm on BeTe(110)", "family": "semiconductors under one contact", "design": {"semiconductor": "BeTe", "face": "(110)", "contact": "Sm"}, "name": "Sm on BeTe(110)", "semiconductor": "BeTe", "semiconductor_face": "(110)", "contact": "Sm", "contact_structure": "double hcp", "contact_space_group": "P6_3/mmc", "spin": "none, so any magnetic order is left out", "terminating_element": null, "segregated_element": null, "method": "Periodic cells of alternating semiconductor and contact, each with two interfaces and its own orientation of the contact, which takes the strain. The learned potential PET-MAD chose each cell's endings and arrangement. Our DFT code then relaxed all but the semiconductor's middle in r²SCAN (PAW, 480 eV). A barrier joins r²SCAN's Fermi level to the bulk's HSE06 band edges through the electrostatic potential in that middle, with spin–orbit coupling in the valence edge. It and the interface energy are means of the cell's two interfaces. The interface energy is against the bulk semiconductor and the strained contact, whose strain energy is the learned potential's, at the chemical potentials given, which are in the middle of any range that is left free, and against the pure element for any added atoms. That with no reservoir has each cell at the potentials that favour it least, of those that the two crystals allow. A relaxation has settled once its forces are under 0.12 eV/Å and the next step promises under 0.03 eV, or once they are under 0.35 eV/Å and two steps have gained under 0.03 eV.", "check_against_measurements": {"summary": "The calculated electron barriers were compared with 84 published values, for cleanly laid metals and a few silicides on 16 semiconductors, and their difference between two semiconductors under one contact was 0.42 eV off (root mean square), or 0.38 eV without two partly finished cases. Diamond, SiC, GaN and ZnO were then set aside, as their barriers had been 0.6 to 1.2 eV off in separate checks of changing the contact, and on the other eleven it was 0.30 eV off, against 0.58 eV for predicting none, with barriers that were 0.16 eV too low on average, and nearly 0.4 eV on ZnS, ZnTe and CdTe. The difference between two contacts on one III–V crystal was worse than predicting none, and so was that between two nitrides or other such compounds on Si or Ge. On Ge, counting a later comparison, six of the seven contacts that were calculated under 0.35 eV measure 0.49 to 0.60. The ordered alloys, InAs, GaSb, AlSb, AlP, BP, BAs, BeTe, CdSe, the polar faces of CdS, compound contacts on any of these but Si and Ge, hole barriers, interface energies and the effect of changing the face are unchecked.", "properties": {"electron barrier": {"bar": "missed, with an error in a change of 0.42 eV, against a bar of 0.40 and 1.50 for predicting no change, once two partly finished cases are counted", "least_change_taken_as_resolved": "0.45 eV"}}, "failed": {"a barrier's change between two contacts on one III–V crystal": "an error in a change of 0.22 eV, against a bar of 0.40 and 0.17 for predicting no change", "a barrier's change between two nitrides or other such compounds on Si or Ge": "an error in a change of 0.36 eV, against a bar of 0.40 and 0.26 for predicting no change"}}, "known_limit": "Where our DFT code holds a lanthanide's 4f shell in the core, it uses pslibrary's PAW files with an added f projector. That projector was set by agreement with VASP, so a repeat in VASP isn't wholly independent.", "notes": ["the 4f electrons of Sm are held in the core, as for a trivalent atom", "every interface is clean and at 0 K; the search lets the outer 3 to 4 Å of each crystal mix, which for a reactive metal can take up most or all of the contact, as that may be only 11 Å thick", "the search is short and can miss the lowest arrangement, and the barriers have no image lowering or band bending", "the k-mesh is shifted to leave out the zone's centre, so states at a band's very edge aren't sampled; a negative barrier means that the Fermi level lies in the band, and its size is rough", "VASP supplied the band edges' small steps from the k-mesh to the true extrema, and the spin–orbit shift", "the learned potential was given Y in place of Sm"], "caution": "Some of these results are doubtful; see the notes after them.", "electron_barrier_eV": 1.23, "hole_barrier_eV": 1.18, "hse06_band_gap_eV": 2.41, "interface_energy_J_per_m2": -1.44, "interface_energy_with_no_reservoir_J_per_m2": -1.12, "values_are": "means over the cells", "cells_without_a_result": 0, "barrier_standard_error_eV": 0.08, "barrier_standard_error_is": "from the 0.14 eV by which such a contact's cells usually scatter", "chemical_potentials_against_the_elements_eV": {"Be": -0.47, "Te": -0.47, "Sm": 0.0}, "cells": [{"contact_face": "(0001)", "contact_strains_percent": [3.7, -5.5], "area_angstrom2": 113.3, "formula": "Be64Sm80Te73", "electron_barrier_eV": 1.14, "hole_barrier_eV": 1.27, "interface_energy_J_per_m2": -1.54, "rough_electron_barriers_at_the_semiconductors_upper_and_lower_faces_from_the_field_in_its_middle_eV": [1.29, 0.99], "k_mesh": [4, 2, 1], "largest_force_eV_per_angstrom": 0.089, "relaxation_settled": true, "thickest_mixed_layer_angstrom": 4.6, "contact_atoms": 80, "contact_atoms_over_3.6_angstrom_from_the_semiconductors": 43, "structure_from_the_learned_potential": {"lattice_angstrom": [[-8.005, 5.66, 0.0], [-4.002, -11.32, 0.0], [-0.297, -3.2, 51.145]], "species": ["Sm", "Sm", "Sm", "Sm", "Sm", "Sm", "Sm", "Sm", "Sm", "Sm", "Te", "Te", "Te", "Te", "Sm", "Te", "Sm", "Sm", "Sm", "Sm", "Te", "Sm", "Sm", "Be", "Te", "Be", "Be", "Be", "Be", "Sm", "Te", "Sm", "Sm", "Te", "Te", "Be", "Te", "Be", "Te", "Te", "Te", "Te", "Be", "Be", "Te", "Te", "Be", "Be", "Be", "Be", "Be", "Be", "Be", "Be", "Te", "Te", "Te", "Te", "Te", "Te", "Te", "Te", "Te", "Te", "Be", "Be", "Be", "Be", "Be", "Te", "Te", "Te", "Te", "Te", "Be", "Be", "Be", "Be", "Be", "Te", "Te", "Te", "Te", "Te", "Be", "Be", "Be", "Be", "Be", "Te", "Te", "Te", "Te", "Te", "Be", "Be", "Be", "Be", "Be", "Te", "Te", "Te", "Te", "Te", "Be", "Be", "Be", "Be", "Be", "Te", "Te", "Te", "Te", "Te", "Be", "Be", "Be", "Be", "Be", "Te", "Te", "Te", "Te", "Te", "Be", "Be", "Be", "Be", "Be", "Te", "Te", "Te", "Te", "Te", "Be", "Be", "Be", "Be", "Be", "Be", "Be", "Be", "Te", "Be", "Te", "Be", "Te", "Te", "Te", "Te", "Te", "Te", "Te", "Sm", "Sm", "Te", "Sm", "Sm", "Sm", "Sm", "Sm", "Sm", "Sm", "Sm", "Te", "Be", "Be", "Sm", "Sm", "Sm", "Sm", "Sm", "Sm", "Sm", "Sm", "Sm", "Sm", "Sm", "Sm", "Sm", "Sm", "Sm", "Sm", "Sm", "Sm", "Sm", "Sm", "Sm", "Sm", "Sm", "Sm", "Sm", "Sm", "Sm", "Sm", "Sm", "Sm", "Sm", "Sm", "Sm", "Sm", "Sm", "Sm", "Sm", "Sm", "Sm", "Sm", "Sm", "Sm", "Sm", "Sm", "Sm", "Sm", "Sm", "Sm", "Sm", "Sm"], "cartesian_positions_angstrom": [[-5.745, 3.579, -19.808], [-7.914, -2.046, -19.641], [-1.407, -0.644, -19.699], [-4.083, -3.067, -19.511], [-6.819, -5.261, -19.547], [-4.992, 0.23, -19.54], [-8.474, 1.492, -19.291], [-6.402, -8.715, -19.185], [-3.432, -6.524, -19.077], [-10.469, -4.478, -18.965], [-7.765, 3.944, -17.341], [-8.394, -6.438, -17.298], [-7.171, -0.439, -17.108], [-4.982, -4.436, -16.963], [-4.878, 1.908, -16.624], [-3.023, -8.351, -16.408], [-7.878, -3.582, -16.191], [-1.519, 0.603, -16.113], [-6.053, -6.905, -15.367], [-4.786, -1.335, -15.21], [-2.249, -3.2, -14.851], [-10.053, -6.679, -14.689], [-8.934, -0.334, -14.505], [-4.487, -8.945, -14.214], [-6.292, 1.498, -13.978], [-4.336, -10.93, -13.712], [-7.179, -2.723, -13.746], [-7.56, -4.836, -13.705], [-1.789, -1.188, -13.548], [-3.102, 1.511, -13.18], [-3.84, -6.919, -13.039], [-4.66, -4.078, -13.057], [-9.988, -3.659, -12.84], [-7.948, -6.934, -12.253], [-3.912, -1.247, -12.148], [-6.01, 2.88, -11.979], [-7.882, 4.445, -11.959], [-7.187, -3.632, -11.89], [-8.099, -1.39, -11.834], [-2.001, -4.171, -10.193], [-1.977, 1.474, -10.133], [-5.992, 1.472, -9.995], [-3.964, 0.062, -10.005], [-8.021, -5.716, -9.99], [-5.971, -4.307, -9.96], [-10.001, -4.29, -9.876], [-8.034, 0.094, -9.896], [-0.033, 0.04, -9.858], [-3.865, -5.471, -9.663], [-2.031, -2.879, -8.046], [-6.033, -8.539, -8.045], [-6.011, 2.852, -7.965], [-9.959, -2.816, -7.952], [-5.986, -2.772, -7.948], [-3.99, -1.402, -8.042], [-7.992, -7.104, -8.01], [-7.992, -1.397, -7.991], [-8.04, 4.205, -7.974], [-3.996, -7.133, -8.004], [-6.004, -4.245, -6.004], [-6.004, 1.415, -6.004], [-2.001, -4.245, -6.004], [-6.004, -9.905, -6.004], [-10.006, -4.245, -6.004], [-4.002, 0.0, -6.004], [-8.005, -5.66, -6.004], [0.0, 0.0, -6.004], [-4.002, -5.66, -6.004], [-8.005, 0.0, -6.004], [-4.002, -1.415, -4.002], [-8.005, -7.075, -4.002], [-8.005, 4.245, -4.002], [-4.002, -7.075, -4.002], [-8.005, -1.415, -4.002], [-6.004, -8.49, -4.002], [-6.004, -2.83, -4.002], [-10.006, -2.83, -4.002], [-2.001, -2.83, -4.002], [-6.004, 2.83, -4.002], [-6.004, -9.905, -2.001], [-6.004, -4.245, -2.001], [-10.006, -4.245, -2.001], [-2.001, -4.245, -2.001], [-6.004, 1.415, -2.001], [-4.002, -5.66, -2.001], [-4.002, 0.0, -2.001], [-8.005, 0.0, -2.001], [-4.002, -11.32, -2.001], [-8.005, -5.66, -2.001], [-4.002, -7.075, 0.0], [-4.002, -1.415, 0.0], [-8.005, -1.415, 0.0], [-8.005, 4.245, 0.0], [-8.005, -7.075, 0.0], [-2.001, -2.83, 0.0], [-6.004, -8.49, 0.0], [-6.004, 2.83, 0.0], [-10.006, -2.83, 0.0], [-6.004, -2.83, 0.0], [-2.001, -4.245, 2.001], [-6.004, -9.905, 2.001], [-6.004, 1.415, 2.001], [-10.006, -4.245, 2.001], [-6.004, -4.245, 2.001], [-4.002, -11.32, 2.001], [-4.002, -5.66, 2.001], [-8.005, -5.66, 2.001], [-8.005, 0.0, 2.001], [-4.002, 0.0, 2.001], [-8.005, 4.245, 4.002], [-4.002, -7.075, 4.002], [-8.005, -7.075, 4.002], [-8.005, -1.415, 4.002], [-4.002, -1.415, 4.002], [-10.006, -2.83, 4.002], [-2.001, -2.83, 4.002], [-6.004, -2.83, 4.002], [-6.004, 2.83, 4.002], [-6.004, -8.49, 4.002], [-10.006, -4.245, 6.004], [-2.001, -4.245, 6.004], [-6.004, -4.245, 6.004], [-6.004, 1.415, 6.004], [-6.004, -9.905, 6.004], [-8.005, 0.0, 6.004], [-4.002, -11.32, 6.004], [-4.002, 0.0, 6.004], [-8.005, -5.66, 6.004], [-4.002, -5.66, 6.004], [-4.004, -7.144, 7.96], [-8.0, -1.484, 7.952], [-8.01, 4.261, 7.992], [-4.007, -1.403, 8.035], [-8.015, -7.082, 8.026], [-2.008, -2.775, 7.938], [-6.02, 2.844, 7.983], [-5.98, -2.848, 8.004], [-6.028, -8.504, 8.022], [-9.999, -2.875, 8.032], [-4.026, -5.709, 9.842], [-7.948, -0.03, 9.814], [-0.051, 0.083, 9.894], [-2.003, -4.256, 9.895], [-3.986, 0.09, 9.968], [-6.001, 1.465, 10.0], [-8.021, -5.722, 10.026], [-6.023, -4.26, 10.051], [-2.015, 1.518, 10.128], [-10.004, -4.24, 10.139], [-3.824, -6.897, 12.006], [-7.892, -1.304, 11.967], [-8.068, 4.452, 11.983], [-4.059, -1.033, 12.181], [-3.943, -3.977, 12.329], [-8.04, 1.612, 12.34], [-7.982, -6.907, 12.28], [-4.148, -9.716, 12.863], [-8.421, -4.012, 12.964], [-3.765, 1.666, 13.552], [-9.806, -0.75, 14.347], [-1.992, -1.709, 14.372], [-6.256, 4.417, 14.401], [-6.159, -0.697, 14.477], [-5.639, -6.932, 14.407], [-5.858, -3.87, 14.668], [-7.585, 1.844, 15.039], [-10.388, -3.716, 14.971], [-1.616, 1.312, 16.44], [-5.227, 2.292, 16.946], [-3.607, -4.337, 16.83], [-7.754, -3.093, 16.924], [-3.176, -7.638, 17.237], [-4.306, -0.997, 17.353], [-0.733, -2.125, 17.384], [-8.084, 0.183, 17.332], [-6.688, -6.5, 17.503], [-10.185, -5.392, 17.377], [-2.456, -0.699, 20.156], [-6.808, 3.762, 20.151], [-3.282, 2.631, 20.033], [-1.77, -4.088, 20.081], [-6.073, 0.41, 20.14], [-4.523, -6.332, 20.177], [-8.975, -1.848, 20.114], [-5.373, -3.026, 19.919], [-3.792, -9.774, 20.071], [-8.169, -5.185, 20.176], [-1.797, 1.254, 23.005], [-10.218, -5.527, 23.025], [-6.621, -6.676, 23.001], [-0.972, -2.148, 22.989], [-5.362, 2.37, 23.005], [-3.804, -4.404, 22.962], [-8.205, 0.123, 22.974], [-4.584, -1.046, 22.958], [-3.008, -7.817, 22.997], [-7.389, -3.261, 22.978], [-2.475, -0.726, 25.928], [-6.916, 3.813, 25.938], [-3.297, 2.698, 25.945], [-1.712, -4.133, 25.884], [-6.09, 0.387, 25.916], [-4.493, -6.4, 25.921], [-8.944, -1.873, 25.919], [-5.322, -3.014, 25.873], [-3.719, -9.808, 26.001], [-8.136, -5.242, 25.954], [-0.421, -0.504, 29.203], [-8.924, -7.283, 28.884], [-5.124, -8.359, 28.89], [-7.634, 1.858, 28.741], [-3.924, 0.702, 28.794], [-2.364, -6.041, 28.857], [-6.882, -1.631, 28.791], [-3.326, -2.637, 28.754], [-9.718, -3.785, 28.965], [-6.053, -5.022, 28.852]]}, "structure_relaxed_in_r2scan": {"lattice_angstrom": [[-8.005, 5.66, 0.0], [-4.002, -11.32, 0.0], [-0.379, -3.247, 51.514]], "species": ["Sm", "Sm", "Sm", "Sm", "Sm", "Sm", "Sm", "Sm", "Sm", "Sm", "Te", "Te", "Te", "Te", "Sm", "Te", "Sm", "Sm", "Sm", "Sm", "Te", "Sm", "Sm", "Be", "Te", "Be", "Be", "Be", "Be", "Sm", "Te", "Sm", "Sm", "Te", "Te", "Be", "Te", "Be", "Te", "Te", "Te", "Te", "Be", "Be", "Te", "Te", "Be", "Be", "Be", "Be", "Be", "Be", "Be", "Be", "Te", "Te", "Te", "Te", "Te", "Te", "Te", "Te", "Te", "Te", "Be", "Be", "Be", "Be", "Be", "Te", "Te", "Te", "Te", "Te", "Be", "Be", "Be", "Be", "Be", "Te", "Te", "Te", "Te", "Te", "Be", "Be", "Be", "Be", "Be", "Te", "Te", "Te", "Te", "Te", "Be", "Be", "Be", "Be", "Be", "Te", "Te", "Te", "Te", "Te", "Be", "Be", "Be", "Be", "Be", "Te", "Te", "Te", "Te", "Te", "Be", "Be", "Be", "Be", "Be", "Te", "Te", "Te", "Te", "Te", "Be", "Be", "Be", "Be", "Be", "Te", "Te", "Te", "Te", "Te", "Be", "Be", "Be", "Be", "Be", "Be", "Be", "Be", "Te", "Be", "Te", "Be", "Te", "Te", "Te", "Te", "Te", "Te", "Te", "Sm", "Sm", "Te", "Sm", "Sm", "Sm", "Sm", "Sm", "Sm", "Sm", "Sm", "Te", "Be", "Be", "Sm", "Sm", "Sm", "Sm", "Sm", "Sm", "Sm", "Sm", "Sm", "Sm", "Sm", "Sm", "Sm", "Sm", "Sm", "Sm", "Sm", "Sm", "Sm", "Sm", "Sm", "Sm", "Sm", "Sm", "Sm", "Sm", "Sm", "Sm", "Sm", "Sm", "Sm", "Sm", "Sm", "Sm", "Sm", "Sm", "Sm", "Sm", "Sm", "Sm", "Sm", "Sm", "Sm", "Sm", "Sm", "Sm", "Sm", "Sm", "Sm", "Sm"], "cartesian_positions_angstrom": [[-5.691, 3.629, -20.04], [-7.947, -2.092, -19.881], [-1.396, -0.544, -19.886], [-3.968, -2.949, -19.736], [-6.698, -5.228, -19.715], [-4.989, 0.28, -19.788], [-8.458, 1.521, -19.469], [-6.355, -8.634, -19.285], [-3.423, -6.493, -19.211], [-10.459, -4.5, -18.989], [-7.712, 3.949, -17.514], [-8.289, -6.432, -17.389], [-7.136, -0.476, -17.297], [-4.879, -4.36, -17.181], [-4.901, 1.904, -16.764], [-2.943, -8.279, -16.386], [-7.783, -3.533, -16.281], [-1.474, 0.572, -16.172], [-5.882, -6.801, -15.454], [-4.8, -1.341, -15.281], [-2.212, -3.1, -14.938], [-10.093, -6.784, -14.782], [-8.999, -0.358, -14.618], [-4.39, -8.934, -14.249], [-6.31, 1.426, -14.026], [-4.314, -10.962, -13.74], [-7.068, -2.648, -13.78], [-7.255, -4.741, -13.709], [-1.834, -1.145, -13.568], [-3.105, 1.633, -13.282], [-3.813, -6.99, -12.913], [-4.41, -4.044, -12.889], [-9.866, -3.79, -12.873], [-8.014, -6.759, -12.292], [-3.899, -1.124, -12.136], [-6.063, 2.87, -12.054], [-7.933, 4.411, -11.961], [-7.027, -3.482, -11.92], [-8.112, -1.375, -11.862], [-2.035, -4.184, -10.16], [-1.974, 1.5, -10.097], [-5.997, 1.498, -10.025], [-3.95, 0.096, -10.007], [-8.071, -5.74, -9.962], [-6.031, -4.331, -9.925], [-10.012, -4.293, -9.844], [-8.036, 0.098, -9.937], [-0.028, 0.049, -9.884], [-3.92, -5.543, -9.783], [-2.048, -2.861, -8.049], [-6.024, -8.53, -8.038], [-6.031, 2.843, -7.986], [-9.97, -2.806, -7.958], [-5.997, -2.779, -7.965], [-4.008, -1.39, -8.04], [-8.011, -7.122, -7.983], [-7.994, -1.381, -7.994], [-8.052, 4.214, -7.977], [-4.003, -7.113, -8.005], [-6.004, -4.245, -6.004], [-6.004, 1.415, -6.004], [-2.001, -4.245, -6.004], [-6.004, -9.905, -6.004], [-10.006, -4.245, -6.004], [-4.002, 0.0, -6.004], [-8.005, -5.66, -6.004], [0.0, 0.0, -6.004], [-4.002, -5.66, -6.004], [-8.005, 0.0, -6.004], [-4.002, -1.415, -4.002], [-8.005, -7.075, -4.002], [-8.005, 4.245, -4.002], [-4.002, -7.075, -4.002], [-8.005, -1.415, -4.002], [-6.004, -8.49, -4.002], [-6.004, -2.83, -4.002], [-10.006, -2.83, -4.002], [-2.001, -2.83, -4.002], [-6.004, 2.83, -4.002], [-6.004, -9.905, -2.001], [-6.004, -4.245, -2.001], [-10.006, -4.245, -2.001], [-2.001, -4.245, -2.001], [-6.004, 1.415, -2.001], [-4.002, -5.66, -2.001], [-4.002, 0.0, -2.001], [-8.005, 0.0, -2.001], [-4.002, -11.32, -2.001], [-8.005, -5.66, -2.001], [-4.002, -7.075, 0.0], [-4.002, -1.415, 0.0], [-8.005, -1.415, 0.0], [-8.005, 4.245, 0.0], [-8.005, -7.075, 0.0], [-2.001, -2.83, 0.0], [-6.004, -8.49, 0.0], [-6.004, 2.83, 0.0], [-10.006, -2.83, 0.0], [-6.004, -2.83, 0.0], [-2.001, -4.245, 2.001], [-6.004, -9.905, 2.001], [-6.004, 1.415, 2.001], [-10.006, -4.245, 2.001], [-6.004, -4.245, 2.001], [-4.002, -11.32, 2.001], [-4.002, -5.66, 2.001], [-8.005, -5.66, 2.001], [-8.005, 0.0, 2.001], [-4.002, 0.0, 2.001], [-8.005, 4.245, 4.002], [-4.002, -7.075, 4.002], [-8.005, -7.075, 4.002], [-8.005, -1.415, 4.002], [-4.002, -1.415, 4.002], [-10.006, -2.83, 4.002], [-2.001, -2.83, 4.002], [-6.004, -2.83, 4.002], [-6.004, 2.83, 4.002], [-6.004, -8.49, 4.002], [-10.006, -4.245, 6.004], [-2.001, -4.245, 6.004], [-6.004, -4.245, 6.004], [-6.004, 1.415, 6.004], [-6.004, -9.905, 6.004], [-8.005, 0.0, 6.004], [-4.002, -11.32, 6.004], [-4.002, 0.0, 6.004], [-8.005, -5.66, 6.004], [-4.002, -5.66, 6.004], [-3.999, -7.109, 7.962], [-7.993, -1.443, 7.964], [-8.001, 4.252, 7.976], [-3.998, -1.411, 8.002], [-8.005, -7.08, 7.992], [-1.997, -2.799, 7.979], [-6.006, 2.839, 8.006], [-5.988, -2.832, 8.012], [-6.011, -8.491, 8.022], [-9.992, -2.846, 8.034], [-3.996, -5.67, 9.861], [-7.952, 0.015, 9.86], [-0.014, 0.064, 9.892], [-1.988, -4.227, 9.948], [-3.978, 0.07, 9.93], [-5.982, 1.474, 10.02], [-8.026, -5.67, 9.956], [-6.02, -4.228, 10.038], [-1.994, 1.49, 10.066], [-9.996, -4.212, 10.083], [-3.856, -6.933, 11.978], [-7.931, -1.274, 11.951], [-7.995, 4.447, 11.955], [-3.986, -1.113, 12.087], [-3.988, -4.026, 12.482], [-8.028, 1.615, 12.566], [-7.98, -6.897, 12.109], [-4.07, -9.732, 12.898], [-8.178, -4.024, 12.952], [-3.875, 1.654, 13.205], [-9.872, -0.89, 14.429], [-1.936, -1.652, 14.436], [-6.109, 4.504, 14.455], [-6.071, -0.764, 14.46], [-5.781, -6.948, 14.406], [-5.788, -3.862, 14.923], [-7.576, 1.973, 15.263], [-10.286, -3.752, 15.085], [-1.685, 1.285, 16.435], [-5.214, 2.192, 16.908], [-3.464, -4.398, 16.924], [-7.913, -3.071, 16.951], [-3.355, -7.755, 17.297], [-4.408, -1.15, 17.414], [-0.726, -2.128, 17.544], [-7.994, 0.194, 17.416], [-6.714, -6.44, 17.514], [-10.209, -5.483, 17.482], [-2.498, -0.752, 20.255], [-6.758, 3.693, 20.262], [-3.284, 2.595, 20.031], [-1.8, -4.137, 20.174], [-6.041, 0.351, 20.299], [-4.603, -6.353, 20.305], [-9.033, -1.865, 20.183], [-5.418, -3.102, 19.962], [-3.836, -9.874, 20.109], [-8.211, -5.182, 20.29], [-1.83, 1.24, 23.096], [-10.238, -5.566, 23.168], [-6.624, -6.707, 23.137], [-0.931, -2.166, 23.103], [-5.315, 2.347, 23.148], [-3.77, -4.433, 23.073], [-8.198, 0.099, 23.086], [-4.544, -1.112, 23.111], [-2.991, -7.884, 23.101], [-7.383, -3.283, 23.084], [-2.473, -0.728, 26.05], [-6.896, 3.801, 26.071], [-3.289, 2.719, 26.083], [-1.716, -4.109, 25.955], [-6.059, 0.357, 26.081], [-4.468, -6.386, 26.029], [-8.97, -1.852, 25.999], [-5.349, -3.025, 25.958], [-3.744, -9.81, 26.113], [-8.176, -5.23, 26.082], [-0.432, -0.51, 29.321], [-9.007, -7.358, 29.022], [-5.169, -8.343, 29.021], [-7.709, 1.896, 28.821], [-3.888, 0.681, 28.957], [-2.336, -6.027, 28.948], [-6.961, -1.672, 28.862], [-3.398, -2.641, 28.826], [-9.778, -3.765, 29.081], [-6.093, -5.039, 28.934]]}}, {"contact_face": "(0001)", "contact_strains_percent": [5.4, -7.0], "area_angstrom2": 90.6, "formula": "Be50Sm39Te58", "electron_barrier_eV": 1.36, "hole_barrier_eV": 1.05, "interface_energy_J_per_m2": -1.48, "k_mesh": [4, 2, 1], "largest_force_eV_per_angstrom": 0.075, "relaxation_settled": true, "thickest_mixed_layer_angstrom": 4.1, "contact_atoms": 39, "contact_atoms_over_3.6_angstrom_from_the_semiconductors": 15, "structure_from_the_learned_potential": {"lattice_angstrom": [[4.002, 5.66, 0.0], [-12.007, 5.66, 0.0], [3.431, -2.447, 41.809]], "species": ["Sm", "Sm", "Sm", "Sm", "Sm", "Sm", "Sm", "Sm", "Te", "Sm", "Sm", "Sm", "Sm", "Sm", "Sm", "Sm", "Te", "Be", "Te", "Te", "Te", "Te", "Te", "Te", "Te", "Be", "Be", "Be", "Be", "Be", "Be", "Be", "Be", "Te", "Te", "Te", "Te", "Te", "Te", "Te", "Te", "Be", "Be", "Be", "Be", "Te", "Te", "Te", "Te", "Be", "Be", "Be", "Be", "Te", "Te", "Te", "Te", "Be", "Be", "Be", "Be", "Te", "Te", "Te", "Te", "Be", "Be", "Be", "Be", "Te", "Te", "Te", "Te", "Be", "Be", "Be", "Be", "Te", "Te", "Te", "Te", "Be", "Be", "Be", "Be", "Te", "Te", "Te", "Te", "Be", "Be", "Be", "Be", "Te", "Te", "Te", "Te", "Be", "Be", "Be", "Be", "Be", "Be", "Be", "Be", "Te", "Te", "Te", "Te", "Be", "Be", "Be", "Te", "Te", "Te", "Te", "Sm", "Te", "Te", "Te", "Sm", "Sm", "Sm", "Sm", "Sm", "Sm", "Sm", "Be", "Te", "Te", "Be", "Sm", "Sm", "Sm", "Sm", "Sm", "Sm", "Sm", "Sm", "Sm", "Sm", "Sm", "Sm", "Sm", "Sm", "Sm", "Sm"], "cartesian_positions_angstrom": [[-7.626, 10.8, -17.396], [-8.252, 4.406, -17.199], [0.405, 5.725, -17.024], [-4.198, 3.726, -16.939], [-1.044, 2.411, -16.605], [-2.672, 7.102, -16.345], [-6.158, 7.214, -16.193], [-9.546, 7.966, -16.24], [2.617, 5.407, -14.938], [-6.198, 4.352, -14.319], [-6.094, 10.282, -14.29], [-2.073, 4.63, -14.229], [0.249, 7.246, -13.843], [-4.36, 7.165, -13.019], [-7.99, 7.245, -12.779], [-0.043, 1.651, -12.712], [0.093, 4.603, -12.155], [-2.022, 8.418, -11.962], [-4.059, 4.194, -11.964], [-8.085, 4.293, -11.899], [-7.93, 10.051, -11.864], [-6.016, 7.049, -10.127], [-1.936, 1.467, -10.087], [-9.99, 7.156, -10.092], [-2.037, 7.031, -9.977], [0.07, 5.684, -10.003], [-4.05, 5.61, -9.895], [-8.043, 5.686, -9.863], [-7.953, 11.338, -9.847], [-1.961, 2.826, -8.032], [-6.012, 8.468, -8.025], [-10.002, 8.515, -8.008], [-2.027, 8.487, -7.973], [0.014, 4.265, -8.021], [-8.022, 4.22, -7.974], [-4.005, 4.197, -7.971], [-7.987, 9.88, -7.955], [-6.004, 7.075, -6.004], [-2.001, 7.075, -6.004], [-10.006, 7.075, -6.004], [-2.001, 1.415, -6.004], [-8.005, 5.66, -6.004], [-4.002, 5.66, -6.004], [0.0, 0.0, -6.004], [0.0, 5.66, -6.004], [-8.005, 4.245, -4.002], [-4.002, 4.245, -4.002], [-8.005, 9.905, -4.002], [0.0, 4.245, -4.002], [-6.004, 8.49, -4.002], [-6.004, 2.83, -4.002], [2.001, 2.83, -4.002], [-2.001, 2.83, -4.002], [-6.004, 7.075, -2.001], [-2.001, 7.075, -2.001], [-10.006, 7.075, -2.001], [-2.001, 1.415, -2.001], [-8.005, 5.66, -2.001], [-4.002, 5.66, -2.001], [0.0, 0.0, -2.001], [0.0, 5.66, -2.001], [-8.005, 4.245, 0.0], [-4.002, 4.245, 0.0], [-8.005, 9.905, 0.0], [0.0, 4.245, 0.0], [-6.004, 8.49, 0.0], [-6.004, 2.83, 0.0], [2.001, 2.83, 0.0], [-2.001, 2.83, 0.0], [-6.004, 7.075, 2.001], [-2.001, 7.075, 2.001], [-10.006, 7.075, 2.001], [-2.001, 1.415, 2.001], [-8.005, 5.66, 2.001], [-4.002, 5.66, 2.001], [0.0, 0.0, 2.001], [0.0, 5.66, 2.001], [-8.005, 4.245, 4.002], [-4.002, 4.245, 4.002], [-8.005, 9.905, 4.002], [0.0, 4.245, 4.002], [-6.004, 8.49, 4.002], [-6.004, 2.83, 4.002], [2.001, 2.83, 4.002], [-2.001, 2.83, 4.002], [-6.004, 7.075, 6.004], [-2.001, 7.075, 6.004], [-10.006, 7.075, 6.004], [-2.001, 1.415, 6.004], [-8.005, 5.66, 6.004], [-4.002, 5.66, 6.004], [0.0, 0.0, 6.004], [0.0, 5.66, 6.004], [-8.017, 9.91, 8.005], [0.002, 4.222, 8.002], [-3.998, 4.228, 7.993], [-8.01, 4.239, 8.022], [-2.003, 8.501, 7.974], [-6.028, 8.513, 7.972], [-10.002, 8.48, 7.993], [-1.995, 2.805, 8.04], [-4.027, 5.707, 9.907], [0.026, 5.666, 9.948], [-8.021, 11.335, 9.984], [-8.005, 5.647, 10.014], [-1.998, 7.051, 9.952], [-6.03, 7.073, 9.967], [-9.997, 7.039, 10.007], [-2.004, 1.425, 10.107], [-1.895, 8.467, 11.869], [-10.014, 8.549, 11.887], [-6.0, 8.453, 11.92], [-8.004, 9.92, 12.012], [0.03, 4.289, 11.974], [-4.141, 4.463, 11.981], [-7.992, 4.228, 12.106], [-2.236, 2.513, 13.107], [-1.358, 7.106, 14.009], [-5.838, 7.271, 14.2], [-10.26, 7.536, 14.147], [-5.871, 4.369, 14.54], [-6.185, 10.233, 14.447], [0.91, 4.927, 14.865], [-0.391, 1.944, 16.329], [-3.38, 6.652, 16.322], [-8.042, 7.158, 16.3], [-3.735, 2.364, 16.572], [-1.997, 4.206, 15.576], [-8.123, 4.088, 16.663], [-8.431, 10.137, 16.447], [-0.819, 4.871, 17.216], [-10.417, 5.307, 18.58], [-6.349, 5.211, 18.928], [1.593, 5.386, 18.632], [-2.887, 4.636, 19.107], [-0.322, 2.512, 19.62], [-4.503, 8.03, 19.566], [-1.003, 7.389, 19.632], [-8.522, 8.05, 19.629], [-8.499, 10.845, 21.693], [-10.469, 7.924, 22.554], [-2.46, 2.68, 22.247], [-5.901, 3.892, 22.089], [-5.079, 10.608, 21.752], [0.043, 5.16, 22.026], [-3.214, 6.111, 22.254], [-6.662, 7.317, 22.292]]}, "structure_relaxed_in_r2scan": {"lattice_angstrom": [[4.002, 5.66, 0.0], [-12.007, 5.66, 0.0], [3.355, -2.615, 42.241]], "species": ["Sm", "Sm", "Sm", "Sm", "Sm", "Sm", "Sm", "Sm", "Te", "Sm", "Sm", "Sm", "Sm", "Sm", "Sm", "Sm", "Te", "Be", "Te", "Te", "Te", "Te", "Te", "Te", "Te", "Be", "Be", "Be", "Be", "Be", "Be", "Be", "Be", "Te", "Te", "Te", "Te", "Te", "Te", "Te", "Te", "Be", "Be", "Be", "Be", "Te", "Te", "Te", "Te", "Be", "Be", "Be", "Be", "Te", "Te", "Te", "Te", "Be", "Be", "Be", "Be", "Te", "Te", "Te", "Te", "Be", "Be", "Be", "Be", "Te", "Te", "Te", "Te", "Be", "Be", "Be", "Be", "Te", "Te", "Te", "Te", "Be", "Be", "Be", "Be", "Te", "Te", "Te", "Te", "Be", "Be", "Be", "Be", "Te", "Te", "Te", "Te", "Be", "Be", "Be", "Be", "Be", "Be", "Be", "Be", "Te", "Te", "Te", "Te", "Be", "Be", "Be", "Te", "Te", "Te", "Te", "Sm", "Te", "Te", "Te", "Sm", "Sm", "Sm", "Sm", "Sm", "Sm", "Sm", "Be", "Te", "Te", "Be", "Sm", "Sm", "Sm", "Sm", "Sm", "Sm", "Sm", "Sm", "Sm", "Sm", "Sm", "Sm", "Sm", "Sm", "Sm", "Sm"], "cartesian_positions_angstrom": [[-7.586, 10.706, -17.579], [-8.34, 4.429, -17.378], [0.33, 5.595, -17.167], [-4.231, 3.658, -17.164], [-1.107, 2.3, -16.914], [-2.742, 7.102, -16.471], [-6.223, 7.242, -16.327], [-9.644, 8.025, -16.091], [2.582, 5.431, -15.027], [-6.158, 4.404, -14.438], [-6.133, 10.258, -14.402], [-2.017, 4.565, -14.437], [0.213, 7.23, -13.891], [-4.272, 7.111, -12.99], [-8.02, 7.244, -12.815], [-0.019, 1.633, -12.824], [0.048, 4.595, -12.147], [-2.001, 8.535, -11.955], [-3.984, 4.179, -11.983], [-8.06, 4.299, -11.925], [-7.916, 10.052, -11.851], [-6.019, 7.031, -10.08], [-1.941, 1.459, -10.042], [-10.003, 7.151, -10.04], [-2.034, 7.074, -10.003], [0.06, 5.704, -10.013], [-4.04, 5.614, -9.92], [-8.059, 5.676, -9.877], [-7.969, 11.351, -9.845], [-1.96, 2.82, -8.028], [-6.012, 8.466, -8.025], [-10.003, 8.516, -8.008], [-2.025, 8.498, -7.987], [0.007, 4.272, -8.019], [-8.025, 4.223, -7.968], [-3.997, 4.21, -7.976], [-7.988, 9.883, -7.95], [-6.004, 7.075, -6.004], [-2.001, 7.075, -6.004], [-10.006, 7.075, -6.004], [-2.001, 1.415, -6.004], [-8.005, 5.66, -6.004], [-4.002, 5.66, -6.004], [0.0, 0.0, -6.004], [0.0, 5.66, -6.004], [-8.005, 4.245, -4.002], [-4.002, 4.245, -4.002], [-8.005, 9.905, -4.002], [0.0, 4.245, -4.002], [-6.004, 8.49, -4.002], [-6.004, 2.83, -4.002], [2.001, 2.83, -4.002], [-2.001, 2.83, -4.002], [-6.004, 7.075, -2.001], [-2.001, 7.075, -2.001], [-10.006, 7.075, -2.001], [-2.001, 1.415, -2.001], [-8.005, 5.66, -2.001], [-4.002, 5.66, -2.001], [0.0, 0.0, -2.001], [0.0, 5.66, -2.001], [-8.005, 4.245, 0.0], [-4.002, 4.245, 0.0], [-8.005, 9.905, 0.0], [0.0, 4.245, 0.0], [-6.004, 8.49, 0.0], [-6.004, 2.83, 0.0], [2.001, 2.83, 0.0], [-2.001, 2.83, 0.0], [-6.004, 7.075, 2.001], [-2.001, 7.075, 2.001], [-10.006, 7.075, 2.001], [-2.001, 1.415, 2.001], [-8.005, 5.66, 2.001], [-4.002, 5.66, 2.001], [0.0, 0.0, 2.001], [0.0, 5.66, 2.001], [-8.005, 4.245, 4.002], [-4.002, 4.245, 4.002], [-8.005, 9.905, 4.002], [0.0, 4.245, 4.002], [-6.004, 8.49, 4.002], [-6.004, 2.83, 4.002], [2.001, 2.83, 4.002], [-2.001, 2.83, 4.002], [-6.004, 7.075, 6.004], [-2.001, 7.075, 6.004], [-10.006, 7.075, 6.004], [-2.001, 1.415, 6.004], [-8.005, 5.66, 6.004], [-4.002, 5.66, 6.004], [0.0, 0.0, 6.004], [0.0, 5.66, 6.004], [-8.004, 9.918, 7.988], [0.01, 4.234, 7.972], [-3.996, 4.245, 7.986], [-8.003, 4.255, 8.012], [-2.002, 8.512, 7.978], [-6.015, 8.518, 7.98], [-9.991, 8.49, 7.996], [-1.989, 2.823, 8.029], [-4.019, 5.719, 9.917], [0.036, 5.714, 9.893], [-8.011, 11.356, 9.961], [-7.988, 5.66, 10.022], [-1.994, 7.078, 9.947], [-6.015, 7.097, 9.972], [-9.981, 7.064, 10.0], [-1.991, 1.448, 10.056], [-1.903, 8.476, 11.901], [-9.998, 8.604, 11.878], [-6.006, 8.497, 11.928], [-7.992, 9.964, 11.965], [0.053, 4.327, 11.864], [-4.14, 4.455, 11.959], [-7.964, 4.238, 12.078], [-2.187, 2.569, 13.188], [-1.447, 7.081, 14.011], [-5.965, 7.312, 14.187], [-10.29, 7.62, 14.127], [-5.771, 4.41, 14.666], [-6.086, 10.311, 14.463], [0.83, 4.946, 14.806], [-0.296, 2.145, 16.542], [-3.54, 6.838, 16.44], [-8.134, 7.392, 16.512], [-3.875, 2.24, 16.749], [-2.174, 4.241, 15.774], [-8.11, 4.269, 16.761], [-8.467, 10.421, 16.287], [-0.848, 5.002, 17.308], [-10.524, 5.156, 18.68], [-6.304, 5.102, 19.117], [1.644, 5.032, 18.712], [-2.924, 4.616, 19.166], [-0.522, 2.41, 19.873], [-4.52, 7.941, 19.784], [-0.875, 7.276, 19.846], [-8.512, 7.86, 19.989], [-8.452, 10.685, 21.94], [-10.54, 7.797, 22.756], [-2.419, 2.578, 22.678], [-5.785, 3.829, 22.388], [-5.059, 10.357, 21.94], [0.126, 5.048, 22.303], [-3.196, 5.949, 22.385], [-6.771, 7.097, 22.668]]}}, {"contact_face": "(0001)", "contact_strains_percent": [3.7, -5.5], "area_angstrom2": 113.3, "formula": "Be56Sm50Te66", "electron_barrier_eV": 1.19, "hole_barrier_eV": 1.22, "interface_energy_J_per_m2": -1.29, "rough_electron_barriers_at_the_semiconductors_upper_and_lower_faces_from_the_field_in_its_middle_eV": [1.31, 1.07], "depth_of_the_deepest_atom_whose_bonding_differs_from_the_bulks_angstrom": 4.1, "k_mesh": [4, 2, 1], "largest_force_eV_per_angstrom": 0.128, "relaxation_settled": true, "thickest_mixed_layer_angstrom": 3.6, "contact_atoms": 50, "contact_atoms_over_3.6_angstrom_from_the_semiconductors": 20, "structure_from_the_learned_potential": {"lattice_angstrom": [[4.002, 5.66, 0.0], [-12.007, 11.32, 0.0], [4.115, -5.319, 39.54]], "species": ["Sm", "Sm", "Sm", "Sm", "Sm", "Sm", "Sm", "Sm", "Sm", "Sm", "Te", "Sm", "Sm", "Sm", "Sm", "Sm", "Sm", "Sm", "Sm", "Sm", "Sm", "Te", "Te", "Te", "Te", "Te", "Be", "Te", "Te", "Te", "Te", "Te", "Be", "Be", "Be", "Be", "Be", "Be", "Be", "Be", "Be", "Be", "Te", "Te", "Te", "Te", "Te", "Te", "Te", "Te", "Te", "Te", "Be", "Be", "Be", "Be", "Be", "Te", "Te", "Te", "Te", "Te", "Be", "Be", "Be", "Be", "Be", "Te", "Te", "Te", "Te", "Te", "Be", "Be", "Be", "Be", "Be", "Te", "Te", "Te", "Te", "Te", "Be", "Be", "Be", "Be", "Be", "Te", "Te", "Te", "Te", "Te", "Be", "Be", "Be", "Be", "Be", "Te", "Te", "Te", "Te", "Te", "Be", "Be", "Be", "Be", "Be", "Te", "Te", "Te", "Te", "Te", "Be", "Be", "Be", "Be", "Be", "Te", "Te", "Te", "Te", "Te", "Be", "Be", "Be", "Be", "Be", "Be", "Be", "Be", "Be", "Te", "Te", "Te", "Te", "Te", "Sm", "Te", "Be", "Te", "Te", "Sm", "Sm", "Sm", "Sm", "Te", "Sm", "Sm", "Sm", "Sm", "Sm", "Te", "Sm", "Sm", "Sm", "Sm", "Sm", "Sm", "Sm", "Sm", "Sm", "Sm", "Sm", "Sm", "Sm", "Sm", "Sm", "Sm", "Sm", "Sm", "Sm", "Sm"], "cartesian_positions_angstrom": [[-4.126, 4.332, -17.296], [-0.4, 4.325, -17.34], [-7.748, 10.437, -17.435], [-3.996, 10.168, -17.283], [-8.358, 15.42, -17.414], [-9.388, 7.52, -16.386], [-10.868, 12.755, -16.845], [-5.889, 7.33, -16.253], [-2.142, 7.205, -16.215], [1.644, 7.04, -16.256], [-8.223, 12.834, -15.323], [-2.07, 10.054, -14.321], [-6.038, 10.268, -14.318], [-2.144, 4.334, -14.316], [1.84, 4.077, -14.384], [-9.992, 10.327, -14.404], [-3.932, 12.907, -13.1], [-4.023, 7.211, -13.03], [-0.467, 1.533, -13.129], [-0.129, 7.169, -12.998], [-7.831, 12.929, -12.354], [-4.114, 4.356, -11.987], [-3.99, 10.071, -11.905], [-8.015, 15.775, -12.102], [-0.044, 4.289, -12.034], [-8.126, 10.022, -11.908], [-6.021, 8.796, -11.83], [-1.993, 7.08, -10.164], [1.97, 7.076, -10.166], [-5.974, 12.754, -9.968], [-5.979, 7.123, -10.019], [-9.993, 12.774, -10.018], [-3.942, 5.651, -9.941], [-0.006, 5.627, -9.949], [-3.994, 11.378, -9.848], [-8.013, 17.031, -9.942], [-8.028, 11.355, -9.76], [-1.976, 8.442, -8.053], [-2.002, 2.799, -8.052], [-6.031, 14.173, -7.959], [-10.009, 14.161, -7.986], [-5.979, 8.516, -7.952], [-4.002, 4.219, -8.005], [-3.964, 9.883, -7.979], [-0.012, 4.222, -8.003], [-8.014, 15.571, -8.012], [-8.0, 9.857, -7.937], [-6.004, 12.735, -6.004], [-2.001, 7.075, -6.004], [-6.004, 7.075, -6.004], [-10.006, 12.735, -6.004], [2.001, 7.075, -6.004], [-8.005, 11.32, -6.004], [-4.002, 5.66, -6.004], [-4.002, 11.32, -6.004], [-12.007, 11.32, -6.004], [0.0, 5.66, -6.004], [-8.005, 9.905, -4.002], [-4.002, 4.245, -4.002], [-4.002, 9.905, -4.002], [-8.005, 15.566, -4.002], [0.0, 4.245, -4.002], [-6.004, 14.15, -4.002], [-2.001, 8.49, -4.002], [-6.004, 8.49, -4.002], [2.001, 2.83, -4.002], [-2.001, 2.83, -4.002], [-6.004, 12.735, -2.001], [-2.001, 7.075, -2.001], [-6.004, 7.075, -2.001], [-10.006, 12.735, -2.001], [2.001, 7.075, -2.001], [-8.005, 11.32, -2.001], [-4.002, 5.66, -2.001], [-4.002, 11.32, -2.001], [-12.007, 11.32, -2.001], [0.0, 5.66, -2.001], [-8.005, 9.905, 0.0], [-4.002, 4.245, 0.0], [-4.002, 9.905, 0.0], [-8.005, 15.566, 0.0], [0.0, 4.245, 0.0], [-6.004, 14.15, 0.0], [-2.001, 8.49, 0.0], [-6.004, 8.49, 0.0], [2.001, 2.83, 0.0], [-2.001, 2.83, 0.0], [-6.004, 12.735, 2.001], [-2.001, 7.075, 2.001], [-6.004, 7.075, 2.001], [-10.006, 12.735, 2.001], [2.001, 7.075, 2.001], [-8.005, 11.32, 2.001], [-4.002, 5.66, 2.001], [-4.002, 11.32, 2.001], [-12.007, 11.32, 2.001], [0.0, 5.66, 2.001], [-8.005, 9.905, 4.002], [-4.002, 4.245, 4.002], [-4.002, 9.905, 4.002], [-8.005, 15.566, 4.002], [0.0, 4.245, 4.002], [-6.004, 14.15, 4.002], [-2.001, 8.49, 4.002], [-6.004, 8.49, 4.002], [-10.006, 14.15, 4.002], [-2.001, 2.83, 4.002], [-6.004, 12.735, 6.004], [-2.001, 7.075, 6.004], [-6.004, 7.075, 6.004], [-10.006, 12.735, 6.004], [2.001, 7.075, 6.004], [-8.005, 11.32, 6.004], [-4.002, 5.66, 6.004], [-4.002, 11.32, 6.004], [-12.007, 11.32, 6.004], [0.0, 5.66, 6.004], [-8.027, 15.517, 7.996], [-0.028, 4.179, 7.967], [-4.014, 4.253, 8.002], [-7.966, 9.884, 8.018], [-3.991, 9.97, 8.024], [-6.037, 14.167, 7.987], [-10.018, 14.124, 7.957], [-2.04, 2.824, 7.954], [-5.936, 8.514, 7.993], [-2.004, 8.505, 8.025], [-7.868, 11.583, 9.646], [-0.08, 5.657, 9.848], [-3.996, 5.731, 9.912], [-3.944, 11.501, 9.908], [1.977, 6.992, 9.901], [-5.982, 7.251, 10.09], [-9.964, 12.572, 10.057], [-2.005, 7.156, 10.114], [-6.015, 12.949, 10.243], [-8.122, 16.182, 10.975], [-0.03, 4.187, 11.925], [-10.025, 14.126, 11.879], [-3.969, 10.362, 12.028], [-4.022, 4.458, 12.023], [0.758, 7.164, 12.614], [-4.045, 7.433, 12.677], [-8.142, 12.627, 12.976], [-4.241, 13.448, 13.16], [-6.562, 15.598, 13.72], [0.158, 1.6, 13.904], [2.249, 4.249, 14.064], [-2.02, 10.602, 14.366], [-2.027, 4.544, 14.301], [-5.73, 10.266, 14.385], [-1.521, 7.54, 14.522], [-6.319, 13.264, 16.284], [-6.826, 7.668, 16.463], [-8.473, 10.572, 16.109], [0.367, 5.821, 16.518], [-3.562, 6.829, 16.623], [-9.908, 13.607, 16.965], [-1.262, 2.548, 16.936], [-7.929, 16.513, 16.661], [-0.626, 9.21, 17.192], [-4.113, 10.284, 17.292], [-4.884, 12.707, 19.832], [-6.525, 9.518, 19.402], [-6.148, 15.765, 19.148], [-8.255, 12.985, 19.982], [0.144, 1.834, 20.066], [0.551, 7.651, 19.998], [2.035, 4.675, 19.334], [-1.75, 4.985, 19.14], [-5.726, 5.881, 19.51], [-2.974, 8.114, 19.772]]}, "structure_relaxed_in_r2scan": {"lattice_angstrom": [[4.002, 5.66, 0.0], [-12.007, 11.32, 0.0], [4.159, -5.356, 39.92]], "species": ["Sm", "Sm", "Sm", "Sm", "Sm", "Sm", "Sm", "Sm", "Sm", "Sm", "Te", "Sm", "Sm", "Sm", "Sm", "Sm", "Sm", "Sm", "Sm", "Sm", "Sm", "Te", "Te", "Te", "Te", "Te", "Be", "Te", "Te", "Te", "Te", "Te", "Be", "Be", "Be", "Be", "Be", "Be", "Be", "Be", "Be", "Be", "Te", "Te", "Te", "Te", "Te", "Te", "Te", "Te", "Te", "Te", "Be", "Be", "Be", "Be", "Be", "Te", "Te", "Te", "Te", "Te", "Be", "Be", "Be", "Be", "Be", "Te", "Te", "Te", "Te", "Te", "Be", "Be", "Be", "Be", "Be", "Te", "Te", "Te", "Te", "Te", "Be", "Be", "Be", "Be", "Be", "Te", "Te", "Te", "Te", "Te", "Be", "Be", "Be", "Be", "Be", "Te", "Te", "Te", "Te", "Te", "Be", "Be", "Be", "Be", "Be", "Te", "Te", "Te", "Te", "Te", "Be", "Be", "Be", "Be", "Be", "Te", "Te", "Te", "Te", "Te", "Be", "Be", "Be", "Be", "Be", "Be", "Be", "Be", "Be", "Te", "Te", "Te", "Te", "Te", "Sm", "Te", "Be", "Te", "Te", "Sm", "Sm", "Sm", "Sm", "Te", "Sm", "Sm", "Sm", "Sm", "Sm", "Te", "Sm", "Sm", "Sm", "Sm", "Sm", "Sm", "Sm", "Sm", "Sm", "Sm", "Sm", "Sm", "Sm", "Sm", "Sm", "Sm", "Sm", "Sm", "Sm", "Sm"], "cartesian_positions_angstrom": [[-3.955, 4.187, -17.517], [-0.304, 4.542, -17.472], [-7.754, 10.567, -17.653], [-4.108, 10.164, -17.506], [-8.216, 15.261, -17.56], [-9.168, 7.534, -16.447], [-10.916, 12.803, -16.889], [-5.744, 7.22, -16.605], [-2.2, 7.282, -16.392], [1.748, 7.076, -16.295], [-8.128, 12.812, -15.457], [-2.072, 10.101, -14.524], [-6.092, 10.169, -14.449], [-2.08, 4.385, -14.479], [1.958, 4.102, -14.475], [-10.006, 10.316, -14.473], [-3.933, 12.844, -13.059], [-4.068, 7.187, -13.107], [-0.312, 1.559, -13.017], [-0.103, 7.179, -13.135], [-7.901, 12.897, -12.46], [-4.086, 4.345, -12.04], [-3.959, 10.022, -11.924], [-8.002, 15.758, -12.014], [-0.007, 4.363, -12.029], [-8.13, 9.979, -11.884], [-6.028, 8.852, -11.834], [-1.993, 7.073, -10.115], [1.969, 7.101, -10.09], [-5.993, 12.745, -9.992], [-5.984, 7.133, -10.034], [-10.037, 12.784, -10.011], [-3.943, 5.639, -9.981], [-0.003, 5.651, -9.94], [-4.009, 11.36, -9.892], [-8.041, 17.027, -9.909], [-8.056, 11.363, -9.804], [-1.986, 8.447, -8.059], [-2.006, 2.818, -8.043], [-6.028, 14.156, -7.991], [-10.017, 14.157, -7.996], [-5.99, 8.521, -7.976], [-4.013, 4.236, -8.006], [-3.973, 9.895, -7.979], [-0.011, 4.231, -7.985], [-8.016, 15.56, -7.987], [-8.012, 9.875, -7.948], [-6.004, 12.735, -6.004], [-2.001, 7.075, -6.004], [-6.004, 7.075, -6.004], [-10.006, 12.735, -6.004], [2.001, 7.075, -6.004], [-8.005, 11.32, -6.004], [-4.002, 5.66, -6.004], [-4.002, 11.32, -6.004], [-12.007, 11.32, -6.004], [0.0, 5.66, -6.004], [-8.005, 9.905, -4.002], [-4.002, 4.245, -4.002], [-4.002, 9.905, -4.002], [-8.005, 15.566, -4.002], [0.0, 4.245, -4.002], [-6.004, 14.15, -4.002], [-2.001, 8.49, -4.002], [-6.004, 8.49, -4.002], [2.001, 2.83, -4.002], [-2.001, 2.83, -4.002], [-6.004, 12.735, -2.001], [-2.001, 7.075, -2.001], [-6.004, 7.075, -2.001], [-10.006, 12.735, -2.001], [2.001, 7.075, -2.001], [-8.005, 11.32, -2.001], [-4.002, 5.66, -2.001], [-4.002, 11.32, -2.001], [-12.007, 11.32, -2.001], [0.0, 5.66, -2.001], [-8.005, 9.905, 0.0], [-4.002, 4.245, 0.0], [-4.002, 9.905, 0.0], [-8.005, 15.566, 0.0], [0.0, 4.245, 0.0], [-6.004, 14.15, 0.0], [-2.001, 8.49, 0.0], [-6.004, 8.49, 0.0], [2.001, 2.83, 0.0], [-2.001, 2.83, 0.0], [-6.004, 12.735, 2.001], [-2.001, 7.075, 2.001], [-6.004, 7.075, 2.001], [-10.006, 12.735, 2.001], [2.001, 7.075, 2.001], [-8.005, 11.32, 2.001], [-4.002, 5.66, 2.001], [-4.002, 11.32, 2.001], [-12.007, 11.32, 2.001], [0.0, 5.66, 2.001], [-8.005, 9.905, 4.002], [-4.002, 4.245, 4.002], [-4.002, 9.905, 4.002], [-8.005, 15.566, 4.002], [0.0, 4.245, 4.002], [-6.004, 14.15, 4.002], [-2.001, 8.49, 4.002], [-6.004, 8.49, 4.002], [-10.006, 14.15, 4.002], [-2.001, 2.83, 4.002], [-6.004, 12.735, 6.004], [-2.001, 7.075, 6.004], [-6.004, 7.075, 6.004], [-10.006, 12.735, 6.004], [2.001, 7.075, 6.004], [-8.005, 11.32, 6.004], [-4.002, 5.66, 6.004], [-4.002, 11.32, 6.004], [-12.007, 11.32, 6.004], [0.0, 5.66, 6.004], [-8.004, 15.536, 7.932], [-0.024, 4.182, 7.963], [-4.004, 4.242, 8.006], [-8.006, 9.912, 8.036], [-4.006, 9.984, 8.036], [-6.031, 14.166, 7.981], [-9.979, 14.158, 7.941], [-2.023, 2.782, 8.008], [-5.99, 8.546, 7.992], [-2.015, 8.516, 8.026], [-8.006, 11.096, 10.199], [-0.036, 5.623, 9.88], [-3.998, 5.705, 9.932], [-4.011, 11.553, 9.933], [2.033, 6.906, 9.914], [-5.987, 7.245, 10.053], [-9.93, 12.705, 9.936], [-1.984, 7.12, 10.045], [-6.106, 12.929, 10.161], [-7.834, 16.143, 11.005], [-0.088, 4.162, 11.978], [-10.058, 14.119, 11.848], [-4.085, 10.498, 12.095], [-4.068, 4.457, 12.043], [0.86, 7.155, 12.705], [-3.907, 7.474, 12.621], [-8.117, 12.415, 12.826], [-4.078, 13.727, 12.706], [-6.445, 15.616, 13.886], [0.3, 1.564, 13.986], [2.335, 4.227, 14.116], [-2.072, 10.82, 14.476], [-2.03, 4.63, 14.417], [-5.68, 10.118, 14.614], [-1.476, 7.672, 14.637], [-6.32, 13.361, 16.235], [-7.038, 7.719, 16.892], [-8.475, 10.814, 16.321], [0.361, 5.903, 16.668], [-3.696, 7.034, 16.66], [-10.016, 13.765, 17.056], [-1.319, 2.499, 16.918], [-7.865, 16.533, 16.892], [-0.606, 9.388, 17.286], [-4.152, 10.37, 17.563], [-4.96, 12.562, 20.183], [-6.497, 9.384, 19.717], [-5.97, 15.546, 19.298], [-8.224, 12.903, 19.832], [0.251, 1.685, 20.137], [0.576, 7.678, 20.126], [2.032, 4.61, 19.621], [-1.651, 4.888, 19.232], [-5.712, 5.886, 19.817], [-2.864, 8.037, 19.84]]}}], "notes_on_the_results": {"notes": ["in cells 1, 2 and 3 the two interfaces together are rich in the semiconductor's anions, as the search could choose among a face's endings and add atoms; a real contact with fewer to draw on could have another barrier", "in all of its cells the two crystals have mixed, so the interface isn't abrupt: the barrier there is that of the mixed layer found, and not of the contact's own crystal and face, and the interface energy includes the heat of that reaction, as far as this thin cell and short search let it go", "the search could add or remove atoms at the chemical potentials given, as if from a reservoir, and the interface energy includes what that gained; had the two crystals been their only source, with pure elements left over, the same cells would give −1.12 J/m², or less if those elements reacted in turn", "in cells 2 and 3 the thin contact has sheared, changed its structure or lost its order, as most atoms in its middle have left its crystal's sites, and the interface energy includes what that gained"]}, "run_times": ["structure search with the learned potential PET-MAD, 3 runs (147 to 217 atoms): 478 to 578 s each on 16 vCPUs (Intel Xeon).", "r²SCAN relaxation in our DFT code (217 atoms): 833 s on 60 vCPUs (AMD EPYC).", "r²SCAN single point in our DFT code (217 atoms): 707 s on 60 vCPUs (AMD EPYC).", "r²SCAN relaxation in our DFT code, 2 runs (147 to 172 atoms): 474 to 874 s each on 16 vCPUs (AMD EPYC).", "r²SCAN single point in our DFT code (147 atoms): 147 s on 16 vCPUs (AMD EPYC).", "r²SCAN single point in our DFT code (172 atoms): 124 s on 60 vCPUs (AMD EPYC)."]}